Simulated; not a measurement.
{"formula": "Nd3Co3Ga", "space_group": "Cmcm", "property": "magnetic ground state among collinear orders", "method": {"name": "r²SCAN", "program": "our DFT code", "known_error": "On metals of V to Ni other than oxides and halides in our tests, it told rightly whether a magnet has a net moment or is an antiferromagnet in 82 of 96, made strong magnets' net moments 14% too large on average, and gave moments to 13 of 22 that have no magnetic order. Its competing phases and elements may have used one too. Put on one zero, their energies agreed within 0.13 meV per atom in nine of ten, but about one magnetic run in fifty ended in another state."}, "notes": ["The moments are spins alone, and a site's is that within a sphere whose radius is about 0.4 of its atom's shortest bond.", "A label such as Nd1 counts that element's sites, in the structure's order.", "Nd is calculated as trivalent, with its 4f electrons held in the core, so their moment and levels are left out. Its PAW file is pslibrary's, regenerated with an added f projector that was set by agreement with VASP.", "r²SCAN puts the magnetic metals Cr, Fe and Co too low in energy beside many of their compounds, so one that has been made can seem unstable, most of all where that element is among its competing phases.", "r²SCAN can give a metal moments that are too large, or that the real one lacks, and can choose the wrong order."], "caution": "Some of these results are doubtful; see the notes after them.", "structure": {"cell": {"a": 4.307, "b": 10.706, "c": 12.68}, "sites": [["Nd", "4c", 0, -0.0216, 0.25], ["Nd", "8f", 0, 0.267, 0.1067], ["Co", "4c", 0, 0.6556, 0.25], ["Co", "8f", 0, 0.4369, 0.5852], ["Ga", "4a", 0, 0, 0]], "relaxed_in": "r²SCAN", "starting_structure": "a calculated one from the Materials Project"}, "values": {"magnetic_order_without_4f_moments": "antiferromagnetic", "kind_of_order_is_decided_in_this_method": true, "net_moment_without_4f_moments_μB_per_formula_unit": 0.0, "site_moments_without_4f_moments_μB": {"Nd1": [0.07, -0.07], "Nd2": [0.15, -0.15], "Co1": [1.49, -1.49], "Co2": [1.52, -1.52]}, "list_of_orders": [{"order": "the ground state's order (spins opposed in none of the Co1–Co2 pairs at 2.34 Å, none of the Co2–Co2 pairs at 2.57 Å, none of the Co1–Co1 pairs at 4.29 Å, all of the Co2–Co2 pairs at 4.97 Å and none at 5.00 Å)", "energy_meV_per_magnetic_atom": -18.9}, {"order": "parallel spins", "energy_meV_per_magnetic_atom": 0}, {"order": "spins opposed in none of the Co1–Co2 pairs at 2.34 Å, none of the Co2–Co2 pairs at 2.57 Å, all of the Co1–Co1 pairs at 4.29 Å, half of the Co2–Co2 pairs at 4.97 Å and all at 5.00 Å", "energy_meV_per_magnetic_atom": 3.8}, {"order": "spins opposed in all of the Co1–Co2 pairs at 2.34 Å, none of the Co2–Co2 pairs at 2.57 Å, none of the Co1–Co1 pairs at 4.29 Å, none of the Co2–Co2 pairs at 4.97 Å and none at 5.00 Å (0.8 to 1.2 μB on Co)", "energy_meV_per_magnetic_atom": 183}]}, "ground_state": {"method": "r²SCAN", "program": "our DFT code", "energy_above_hull_meV_per_atom": 62}, "notes_on_the_results": {"notes": ["By their coarse meshes of k-points, the list's energies can be several meV off.", "The crystal's relaxation moved far from the starting structure.", "Spins are parallel out to 5.00 Å, and opposed in all of the Co2–Co2 pairs at 5.03 Å and in all of the Co1–Co2 pairs at 5.29 Å. The spins form alternating (100) layers, 2.2 Å apart.", "This is the lowest state found from 22 collinear starts. The list's distances and energies, per Co, are from rougher runs with fewer k-points, on the structure relaxed from parallel spins. With the two compared states relaxed and with the full k-points, this state lies 21 meV per Co below parallel spins. The list leaves out further states, from +28 up."]}}